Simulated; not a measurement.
{"formula": "Ti3MoGa4", "space_group": "Pmn2_1", "property": "orbital make-up of the electronic states", "method": {"name": "r²SCAN, with Löwdin's projections of the states", "program": "our DFT code", "known_error": "In our tests on 61 crystals, our DFT code and VASP agreed within 0.05 eV on a centre and 1 point on a share nine times in ten, but another choice of orbitals often changes a share by 10 to 60% of itself, and typically moves a centre by 0.1 eV, or by 0.3 for an early metal's d and 0.7 for a metal's p."}, "notes": ["Our DFT code projects the states on free atoms' orbitals, made orthogonal by Löwdin's method, and our own script averages over energy, so counts and shares are approximate.", "A shell's centre is the mean energy of the middle 80% of its filled states, over all its element's atoms, and its marks are the means around their 10% and 90% points. Its count includes its share of the bonds, so a formally empty shell has one too.", "Energies are from the Fermi level, and states are counted down to −17 eV. A shell may have gaps between its marks, so its centre is a mean and needn't be a level. Weight in a distant band can pull a mark far out, and the centre too.", "Densities of states are of both spins, and are converged to about 5%, except beside narrow peaks and in dips. Those at the Fermi level are averaged over about 0.1 eV, so beside a steep edge they take in its tail.", "The rest of the states lies in shells that aren't named, such as most elements' outer s, or in no orbital, as between the atoms. Most metals' empty p shells aren't projected on, so their neighbours' counts and shares take in part of that weight."], "values": {"filled_shells": {"Ti 3d": {"electrons_per_atom": 2.9, "centre_eV": -1.6, "lower_mark_eV": -4.8, "upper_mark_eV": -0.2}, "Mo 4d": {"electrons_per_atom": 5.4, "centre_eV": -2.19, "lower_mark_eV": -5.1, "upper_mark_eV": -0.8}, "Ga 4s": {"electrons_per_atom": 1.1, "centre_eV": -7.02, "lower_mark_eV": -9.6, "upper_mark_eV": -3.0}, "Ga 4p": {"electrons_per_atom": 2.3, "centre_eV": -3.36, "lower_mark_eV": -7.7, "upper_mark_eV": -1.0}}, "states_at_the_fermi_level_per_eV_per_atom": 0.55, "mean_states_per_eV_per_atom_in_ranges_from_the_fermi_level": {"−1.5 to 0 eV": 0.66, "−0.3 to 0 eV": 0.71, "0 to 0.3 eV": 0.47, "0 to 1.5 eV": 0.7}, "shares_at_the_fermi_level_percent": {"Ti 3d": 65, "Ga 4p": 15, "Mo 4d": 14, "Ga 4s": 1, "the rest": 4}, "states_at_the_fermi_level_per_eV_per_atom_of_its_element": {"Ti 3d": 0.96, "Mo 4d": 0.64, "Ga 4s": 0.016, "Ga 4p": 0.16}}, "structure": {"cell": {"a": 8.42, "b": 5.4, "c": 5.401}, "sites": [["Ti", "2a", 0, 0.0311, 0], ["Ti", "4b", 0.25, 0.2626, 0.2802], ["Mo", "2a", 0, 0.4801, 0.554], ["Ga", "2a", 0, 0.5227, 0.0488], ["Ga", "2a", 0, 0.9861, 0.51], ["Ga", "4b", 0.2352, 0.7606, 0.2788]], "relaxed_in": "r²SCAN", "starting_structure": "a calculated one from the Alexandria database"}, "ground_state": {"method": "r²SCAN", "program": "our DFT code", "energy_above_hull_meV_per_atom": 66, "magnetic_order": "none"}, "notes_on_the_results": {"notes": ["Within 1.5 eV of the Fermi level the density of states, per eV and atom and averaged over about 0.1 eV, is highest (1.04) at the lower end of that range. Within 1.5 eV of the Fermi level it is lowest (0.40) at −0.80 eV."]}, "run_times": {"this_property": ["Our DFT code, r²SCAN single point with density of states (16 atoms, 245 k-points, 1,152-point k-mesh for the density of states): 1.9 min on 16 vCPUs (Intel Xeon)."]}}